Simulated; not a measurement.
{"formula": "Ag2Zn", "space_group": "C2/m", "property": "electric field gradients and quadrupole couplings", "method": {"name": "r²SCAN", "program": "dft", "known_error": "In our tests on 74 crystals, 83 quadrupole couplings of various elements lay typically 10% from the measured ones, and within 25% four times in five, though small ones can be far off."}, "caution": "Some of these results are doubtful; see the notes after them.", "values": {"sites": null}, "structure": {"cell": {"a": 9.664, "b": 2.923, "c": 7.444, "beta": 112.9}, "sites": [["Ag", "4i", 0.004, 0, 0.2188], ["Ag", "4i", 0.3394, 0, 0.4171], ["Zn", "4i", 0.3139, 0, 0.9065]], "relaxed_in": "r²SCAN", "starting_structure": "a calculated one from the Alexandria database"}, "ground_state": {"method": "r²SCAN", "program": "dft", "energy_above_hull_meV_per_atom": 16, "magnetic_order": "none"}, "notes_on_the_results": {"notes": ["The gradients are for atoms at rest. Vzz is the tensor's principal value of largest size, in 10²¹ V/m², and η its asymmetry. C_Q is the size of eQVzz/h, for ⁶⁷Zn, which has spin 5/2 and Q = +122 mb (Stone, IAEA, INDC(NDS)-0833, 2021). A site's number counts its element's sites in the structure's order. None is given as a value, since a gradient at Zn didn't settle.", "The gradient at Zn didn't settle, since its Vzz of about +0.26 changes by 0.08 on a coarser mesh of k-points.", "Vzz at other sites: Ag1 −0.77, Ag2 +1.05.", "At another element's site that isn't called unsure, a coarser mesh of k-points may change the gradient by up to a quarter, or by 0.04 × 10²¹ V/m² where it is small.", "The remaining notes are on the crystal's structure and ground state.", "The crystal lies 16 meV per atom above another structure of this formula, one from Alexandria in space group P-62m."]}, "run_times": {"this_property": ["r²SCAN single point with electric field gradients, 2 runs (6 atoms): 22 s (2,100 k-points) and 61 s (4,200 k-points) on 16 vCPUs (Intel Xeon)."]}}